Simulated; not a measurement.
{"formula": "C16H12N2O8", "space_group": "P-1", "property": "point defect", "of": {"defect": "S on O's site", "site": ["O", "2i", 0.2496, 0.5005, 0.6999]}, "method": {"name": "HSE06 supercell at one k-point, with the atoms held where r²SCAN+rVV10 left them after a search in PBEsol, and corrected for its size", "program": "VASP 6.6.1, with our DFT code for the band gap and the permittivities, and pydefect 0.10.1 for the correction"}, "notes": ["An electron that might trap itself beside it wasn't sought. Only the nearest neighbours are listed, so longer bonds may be left out.", "The remaining notes are on the crystal's structure and ground state.", "In a crystal of molecules, the gap in r²SCAN+rVV10 was typically 35 to 45% narrower than by G₀W₀ in our tests."], "caution": "Some of these results are doubtful; see the notes after them.", "values": {"host_band_gap_eV": 3.24, "stable_charges": [1, 0], "transition_levels": [{"charges": "+1/0", "above_valence_band_eV": 0.07, "below_conduction_band_eV": 3.18}]}, "structure": {"cell": {"a": 8.009, "b": 9.905, "c": 10.643, "alpha": 109.5, "beta": 95.32, "gamma": 111.68}, "sites": [["C", "2i", 0.0116, 0.2828, 0.444], ["C", "2i", 0.0396, 0.1712, 0.6302], ["C", "2i", 0.0665, 0.7506, 0.7943], ["C", "2i", 0.0426, 0.8982, 0.2849], ["C", "2i", 0.0543, 0.7821, 0.4536], ["C", "2i", 0.1078, 0.7974, 0.6879], ["C", "2i", 0.0997, 0.3767, 0.2259], ["C", "2i", 0.139, 0.4185, 0.1068], ["C", "2i", 0.1739, 0.4163, 0.4631], ["C", "2i", 0.2208, 0.4602, 0.3558], ["C", "2i", 0.2228, 0.922, 0.2784], ["C", "2i", 0.2365, 0.8097, 0.4455], ["C", "2i", 0.3068, 0.1416, 0.0555], ["C", "2i", 0.3188, 0.875, 0.3579], ["C", "2i", 0.3169, 0.9986, 0.1908], ["C", "2i", 0.343, 0.5871, 0.0243], ["H", "2i", 0.0346, 0.0654, 0.7749], ["H", "2i", 0.1632, 0.8132, 0.8945], ["H", "2i", 0.2358, 0.8995, 0.7074], ["H", "2i", 0.198, 0.155, -0.0012], ["H", "2i", 0.2393, 0.6222, 0.9903], ["H", "2i", 0.3157, 0.7778, 0.5093], ["H", "2i", 0.3504, 0.5604, 0.3751], ["H", "2i", 0.3689, 0.0774, 0.9861], ["H", "2i", 0.343, 0.4882, 0.9393], ["H", "2i", 0.4144, 0.2565, 0.1268], ["H", "2i", 0.4579, 0.8895, 0.3511], ["H", "2i", 0.4789, 0.686, 0.0662], ["O", "2i", 0.0338, 0.3457, 0.993], ["O", "2i", 0.2169, 0.0548, 0.1336], ["O", "2i", 0.2496, 0.5005, 0.6999], ["O", "2i", 0.3112, 0.172, 0.7237], ["O", "2i", 0.2967, 0.2162, 0.5384], ["O", "2i", 0.3016, 0.5416, 0.1375], ["O", "2i", 0.4467, 0.6262, 0.6071], ["O", "2i", 0.4685, 0.0099, 0.1737], ["N", "2i", 0.2288, 0.1885, 0.6306], ["N", "2i", 0.2994, 0.5207, 0.5994]], "relaxed_in": "r²SCAN+rVV10", "starting_structure": "a measured one from the Crystallography Open Database"}, "ground_state": {"method": "r²SCAN+rVV10", "program": "our DFT code", "energy_above_hull_meV_per_atom": 406, "magnetic_order": "none"}, "notes_on_the_results": {"notes": ["Charges from +2 to −2 were calculated, in a supercell of 152 atoms whose images lie 10.2 Å apart. There, at one mean-value k-point, away from Γ, VASP relaxed 17 defect structures with PBEsol, and then, with r²SCAN+rVV10, the best at each charge that the defect held. A relaxation stops, often at its first step in the second functional, once it is predicted to gain under 4 meV more in the first or 8 meV in the second, and that gain is counted. One that runs out of steps may have up to 50 meV left. The size correction (after Kumagai and Oba) uses a static permittivity of 2.9 to 4.4 by axis. Of three sites it is on the one that is lowest at a charge of 0, by 0.01 and 0.15 eV in PBEsol. Its other charges were started only there, and on another site its levels may differ. Of the eight sites that O has, only three were calculated.", "VASP then ran HSE06 on three of the defect's structures and on the perfect cell, with the atoms held. Those are the states that were stable in r²SCAN or might become so, and the hybrid hasn't tested any other charge. The valence-band top is the perfect cell's highest level, moved by r²SCAN's step from its k-point to the true top, and the gap of 3.2 eV is HSE06's by our DFT code.", "As the Fermi level rises through the gap, the defect's charge goes from +1 to 0. (+1/0) lies 0.07 eV above the valence-band top and 3.18 eV below the conduction-band bottom. No negative state was found to be stable in the gap (though the crossing (0/−1) lies only 0.08 eV inside the conduction band).", "Counting from the valence-band top, the study from r²SCAN+rVV10's energies, in the same gap, has (+1/0) at 0.28 eV.", "At a charge of 0, it has 1 N at 1.63 Å, where O had 1 N at 1.23 Å, and lies 0.4 Å off the site. At a charge of +1, with one unpaired electron and 53% of the atoms' spin on one S, it has 1 N at 1.65 Å, where O had 1 N at 1.23 Å, and lies 0.5 Å off the site.", "At a charge of +1, HSE06 leaves a force of 1.0 eV/Å, net of any in the perfect cell, on an atom, so that state might gain up to some tenths of an eV by relaxing.", "The level (+1/0) lies so near the valence-band top that the charge +1 may not be stable. HSE06 often makes so wide a gap too narrow, by a few tenths of an eV or, in the widest, by over 2 eV, so levels may lie further from one edge or both than is given, and one just inside the true gap may be missed.", "The remaining notes are on the crystal's structure and ground state.", "Its volume ends 5% smaller than in the measured structure from which it began. The calculation leaves out thermal and zero-point expansion."], "on_the_method": {"known_error": "This sort of defect wasn't checked systematically, but donors' levels deeper than 0.1 eV were 0.3 eV from measured ones on average, and anion vacancies' 0.5 eV."}}, "run_times": {"this_property": ["Our DFT code, r²SCAN single point, 2 runs (76 atoms): 18 s (18 k-points) and 54 s (60 k-points) on 16 vCPUs (Intel Xeon).", "Our DFT code, r²SCAN single point with band energies, 3 runs (76 atoms): from 26 s (36 k-points, bands at 4 k-points) to 76 s (18 k-points, bands at 70 k-points) on 16 vCPUs (Intel Xeon), summing to 2.5 min.", "Our DFT code, HSE06 single point with band energies (76 atoms, 12 k-points, bands at 4 k-points): 7.5 min on 32 vCPUs (Intel Xeon).", "Our DFT code, r²SCAN DFPT Γ-point phonons, permittivity and Born charges with their ground state (76 atoms, 36 k-points, further k-points of its own for the field's response): 13 min on 16 vCPUs (Intel Xeon).", "pydefect, finite-size charge corrections, 17 runs: 2 to 4 s each on 4 vCPUs, summing to 41 s.", "Its runs, timed or not, include those on the perfect crystal, and the semilocal search for the defect's structures."]}}